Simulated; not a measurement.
{"formula": "VZn3", "space_group": "P4/mmm", "property": "optical response and colour of a metal", "method": {"name": "r²SCAN", "program": "dft", "known_error": "In our tests on 21 metals, its reflectance near 633 nm missed the measured one by 4 percentage points in the median, but by 19 to 28 in copper, TiN and AuAl₂, and in an earlier test by 38 in VN."}, "notes": ["The spectrum is that of independent particles, without local fields or spin–orbit coupling. The free electrons' damping isn't calculated, but taken as 0.1 eV. The transitions between bands are smeared by 0.1 eV, and their lifetimes, which would smooth peaks and dips, are left out.", "A reflectance is a flat surface's at normal incidence, and the colour is that of its mirror reflection in daylight. They and ε are means over polarisations. The film is free-standing and has that mean ε, and the sunlight is AM1.5G. The sphere is far smaller than the wavelength, and a value for a range is a mean over photon energy. The dip is the lowest clear local minimum from 390 to 750 nm, and its place is only rough.", "These are the figures of the magnetic order that is given, and can change much with that order. The plasma energy and colour can be far off if the moments are false.", "The lowest plasmon is taken as the first energy at which ε₁ rises through zero with an ε₂ under 2, or under 5 if that zero is sharp. The strongest peak of energy loss can lie far higher. Over 8 eV ε₁ often grazes zero, so the plasmon can be many eV wide, and another zero could have counted. Its energy hasn't been tested against measurement.", "The remaining notes are on the crystal's structure and ground state.", "r²SCAN can give a metal moments that are too large, or that the real one lacks, and can choose the wrong order."], "values": {"unscreened_plasma_energy_of_free_electrons_eV": 3.25, "least_unscreened_plasma_energy_over_polarisations_eV": 2.77, "polarisation_of_plasmon_and_onset": "along c", "lowest_plasmon_eV": 14.55, "interband_onset_eV": null, "reflectance_percent": {"450 nm": 45, "550 nm": 54, "633 nm": 53, "650 nm": 53}, "permittivity_at_633_nm": {"ε1": 5.7, "ε2": 22}, "dip_in_reflectance": {"wavelength_nm": 400, "reflectance_percent": 43}, "interband_ε2": {"0.5 eV": 60, "0.75 eV": 27, "1 eV": 24, "1.25 eV": 24, "1.5 eV": 20, "2 eV": 22, "3 eV": 13, "5 eV": 11}, "colour_CIELAB": {"L*": 77, "a*": -1, "b*": 7, "C*": 8}, "sunlight_absorbed_by_an_opaque_piece_percent": 48, "daylight_through_a_10_nm_film_percent": 23, "width_of_hyperbolic_range_eV": 0.0, "absorption_of_a_small_sphere_in_water_um2_per_um3": {"400 to 700 nm": 14, "700 to 1350 nm": 4.7}, "mean_interband_ε2_from_800_to_2500_nm": 28}, "structure": {"cell": {"a": 3.876, "c": 3.699}, "sites": [["V", "1a", 0, 0, 0], ["Zn", "1c", 0.5, 0.5, 0], ["Zn", "2e", 0, 0.5, 0.5]], "relaxed_in": "r²SCAN", "starting_structure": "a measured one from the Crystallography Open Database"}, "ground_state": {"method": "r²SCAN", "program": "dft", "energy_above_hull_meV_per_atom": 0, "magnetic_order": "antiferromagnetic"}, "notes_on_the_results": {"notes": ["The free electrons' plasma energy is 3.25 eV (2.8 across c and 4.0 along c). The plasmon is given for light polarised along c, where the crystal conducts best. That polarisation's ε₁ first rises through zero at 1.49 eV, but with an ε₂ of 18 that is too damped to count as a plasmon. The lowest zero that is sharp, or has little loss, is the plasmon at 14.55 eV.", "Up to 8 eV, the mean ε₂ of the transitions between bands has local peaks of 62 at 0.5 eV and 18 at 4.3 eV. For light polarised along c, the ε₂ of the transitions between bands is already over 1 at 0.3 eV, the lowest energy that is looked at, so no onset is given. A clear window, in which it stays under 1 just above the plasmon, is looked for only where the plasmon lies under 5 eV.", "At 633 nm, by axis, ε is 11 + 21i across c and −3.9 + 23i along c. Depending on the polarisation, it reflects 50% across c and 59% along c, a contrast of 10 points by the unrounded values.", "The absorption of a small sphere of it in water has no strong, clear peak between 0.5 and 5 eV, but rises to 48 μm² per μm³ by 5 eV. The sphere's plasmon needs ε₁ near −3.5 and a small ε₂.", "From 0.74 eV to 1.49 eV, ε₁ is negative for one polarisation and positive for another, and that is the widest of several such stretches. But to count as hyperbolic it has to be larger in size than ε₂ in both, and no such range is 0.05 eV wide. Within that stretch it comes nearest at 1.32 eV, where ε is 13 + 22i across c and −7.8 + 25i along c.", "The remaining notes are on the crystal's structure and ground state.", "The crystal's relaxation began in space group Pm-3m with 4 atoms in the primitive cell, and didn't keep that symmetry."]}, "run_times": {"this_property": ["r²SCAN single point with independent-particle optics (8 atoms, 3,456 k-points, 45 empty bands, spin-polarised): 12 min on 16 vCPUs (AMD EPYC)."]}}